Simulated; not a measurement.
{"formula": "ZrTi7N8", "space_group": "Fm-3m", "property": "core-level shift in X-ray photoemission", "of": {"line": "N 1s", "reference": "TiN, in space group 225"}, "method": {"name": "r²SCAN without spin–orbit coupling, with a core electron lifted to the Fermi level on one atom in a supercell of 64 atoms, and the valence electrons relaxed (ΔSCF). Our own script subtracts the reference crystal's result", "program": "VASP 6.6.1", "known_error": "In our tests on 43 lines of metals it missed the measured shifts by 0.3 eV on average, and Pd's and Pt's in intermetallics were about 0.6 too high."}, "notes": ["The sites of N are numbered as the structure lists them, and a value without a site is the mean over its atoms.", "A positive shift is a higher binding energy than the reference's. The initial-state part is from the level's depth in the ground state, and the screening part is positive where the hole is screened less well than in the reference. Satellites, vibrations and surfaces are left out.", "The level's depth is from the crystal's own cell, and the screening part from two runs of the supercell with the same settings, with the hole and without. There the hole's atom is a species of its own, and the others may have softer PAW files.", "The reference was calculated at its measured structure."], "structure": {"cell": {"a": 8.569}, "sites": [["Zr", "4a", 0, 0, 0], ["Ti", "4b", 0.5, 0.5, 0.5], ["Ti", "24d", 0, 0.25, 0.25], ["N", "8c", 0.25, 0.25, 0.25], ["N", "24e", 0.2561, 0, 0]], "relaxed_in": "r²SCAN", "starting_structure": "an ordered model of a disordered alloy, made by putting other elements into a structure from the Materials Project or the Crystallography Open Database and relaxing it with the learned potential PET-OMat"}, "values": {"binding_energy_from_the_fermi_level_eV": 397.18, "binding_energy_shift_eV": 0.01, "initial_state_part_eV": -0.01, "screening_part_eV": 0.02, "binding_energy_from_the_fermi_level_by_site_eV": {"N1": 397.18, "N2": 397.18}, "binding_energy_shift_by_site_eV": {"N1": 0.01, "N2": 0.01}, "initial_state_part_by_site_eV": {"N1": 0.05, "N2": -0.03}, "screening_part_by_site_eV": {"N1": -0.04, "N2": 0.04}, "counted_from": "the Fermi level", "reference_counted_from": "the Fermi level"}, "ground_state": {"method": "r²SCAN", "program": "our DFT code", "energy_above_hull_meV_per_atom": 33, "magnetic_order": "none"}, "run_times": {"this_property": ["VASP, r²SCAN ground state with its core levels, 2 runs: 46 s (2 atoms, 22×22×22 k-mesh) and 2.2 min (16 atoms, 8×8×8 k-mesh) on 16 vCPUs (AMD EPYC).", "VASP, r²SCAN ΔSCF core-level binding energy from a ground state and a core-hole run, 3 runs: from 6.1 min (54 atoms, 4×4×4 k-mesh) to 15 min (64 atoms, 54 k-points) on 16 vCPUs (AMD EPYC), summing to 33 min.", "Together these used 9.5 vCPU-hours.", "Its runs, timed or not, include those on its reference."]}}